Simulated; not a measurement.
{"formula": "Na4In3NpS8", "space_group": "R-3m", "property": "effective masses", "method": {"name": "r²SCAN without spin–orbit coupling or phonons, as the bare bands' conductivity masses, averaged over each edge's carriers at 300 K", "program": "The DFT code and BoltzTraP2 26.3.1", "known_error": "Our tests don't cover masses that fail their checks, or that are from a gap under 0.1 eV."}, "notes": ["Carrier masses, by BoltzTraP2 on the DFT code's bands in r²SCAN without spin–orbit coupling, whose gap is 0.08 eV. They are averaged over the carriers in all of a band edge's valleys at 300 K, with one relaxation time. The figures in these notes are only a guide, and aren't given as values.", "The calculated cell is nearly 4 copies of a smaller one. That folds the bands, so the next band can be the same one, brought from another wavevector.", "In reality an actinide's 5f bands are much changed by spin–orbit coupling and by correlation, which are left out, so the figures for any edge that is made of them are only a rough guide.", "The remaining notes are on the crystal's structure and ground state.", "A partly filled 5f shell has several states in r²SCAN, and a calculation can end in one that is up to 0.1 eV per atom above the lowest, with another gap and another ranking of the magnetic orders.", "The ground state's moments on neptunium are the spins alone, without the orbital moments that spin–orbit coupling brings. The real moments on neptunium, and their order, may be quite different, or they may vanish.", "r²SCAN puts the filled 5f levels of neptunium too high and the empty ones too low, so the real gap may be much wider than r²SCAN's.", "r²SCAN can choose the wrong magnetic order, or give one to a crystal that really has none."], "caution": "Some of these results are doubtful; see the notes after them.", "structure": {"cell": {"a": 7.77, "c": 20.071}, "sites": [["Na", "3a", 0, 0, 0], ["Na", "9e", 0.5, 0, 0], ["In", "9d", 0.5, 0, 0.5], ["Np", "3b", 0, 0, 0.5], ["S", "6c", 0, 0, 0.238], ["S", "18h", 0.1598, 0.8402, 0.0902]], "relaxed_in": "r²SCAN", "starting_structure": "a calculated one from the Alexandria database"}, "values": {"electron_mass_mₑ": null, "hole_mass_mₑ": null}, "ground_state": {"method": "r²SCAN", "program": "dft", "energy_above_hull_meV_per_atom": 35, "magnetic_order": "ferromagnetic", "kind_of_order_is_decided_in_this_method": false}, "notes_on_the_results": {"notes": ["Electrons: 0.36 mₑ in the ab plane and 0.83 along c, with a harmonic mean of 0.44. Their density-of-states mass, that of one band with both spins which would hold as many carriers as all their valleys do, is 0.49 mₑ. Two bands of one spin meet at the edge, to within 5 meV. The other spin's edge lies about 0.06 eV higher.", "Holes: 9.76 mₑ in the ab plane and 7.20 along c, with a harmonic mean of 8.73. Their density-of-states mass, that of one band with both spins which would hold as many carriers as all their valleys do, is 8.34 mₑ. At the edge's own wavevector, the next band of its spin lies 0.15 eV lower. Among the states within 0.1 eV of the edge, that vertical distance falls to about 0.10 eV. The other spin's edge lies about 2.04 eV lower.", "With a gap under 0.1 eV the masses are unsure, since a slight error in the levels could close it, or change a light mass greatly.", "The remaining notes are on the crystal's structure and ground state.", "The magnetic order is undecided, since the lowest states are too close to rank with confidence. The spins lie 7.8 Å or more apart and hardly couple, so they would be paramagnetic at all but the lowest temperatures."]}, "run_times": {"this_property": ["r²SCAN single point with band energies, 6 runs (16 atoms, 784 k-points, spin-polarised): from 77 s (bands at 43 k-points) to 2.2 min (bands at 133 k-points) on 16 vCPUs, summing to 11 min.", "BoltzTraP2, band interpolation and Boltzmann transport (16 atoms, 10 bands, 235 irreducible k-points): 11 s on 4 vCPUs (AMD EPYC).", "Together these used 2.8 vCPU-hours."]}}